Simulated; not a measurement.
{"formula": "NaZn(CO3)(OH)", "space_group": "Pc", "property": "Seebeck coefficient against doping and temperature", "of": {"carriers": "holes"}, "method": {"name": "Boltzmann equation at a constant relaxation time, on HSE06's bands with spin–orbit coupling, as our own script fitted them to its levels and r²SCAN's", "program": "The DFT code and BoltzTraP2 26.3.1", "known_error": "In our only tests with gaps over 1 eV in r²SCAN, on three oxides and TiCoSb, whose gaps reach 2.2 eV, it fell short of all 14 measured coefficients, typically by a third. Our checks add no k-points between the lines that a note describes, so a value can occasionally be off by several times what they show, above all where many bands cross near an edge, as in a supercell."}, "notes": ["Each mass is that of one parabolic band with as many holes and the same conductivity or Seebeck coefficient.", "While one sign of carrier conducts, the coefficient depends on how the relaxation time changes with energy, and not on its length. The second set of values has scattering in proportion to the density of states, which in doped crystals missed measurements by more, nearly always falling short, and sometimes had the wrong sign.", "Doping only moves the Fermi level in the static crystal's bands, which is crude at 10²¹ per cm³. Phonon drag and polarons are left out, and whether the crystal can be so doped or so heated isn't calculated.", "The remaining notes are on the crystal's structure and ground state.", "The gap in r²SCAN is typically 20 to 30% too narrow, by our tests."], "caution": "Some of these results are doubtful; see the notes after them.", "values": {"net_doping_per_cm3": [1e+18, 1e+19, 1e+20, 1e+21], "seebeck_coefficient_microvolt_per_K": {"300 K": [707, 509, 314, 140], "600 K": [791, 593, 395, 202], "900 K": [824, 625, 427, 229]}, "seebeck_coefficient_with_scattering_by_density_of_states_microvolt_per_K": {"300 K": [639, 442, 248, 89], "600 K": [747, 549, 352, 172], "900 K": [802, 604, 406, 216]}, "seebeck_coefficient_by_axis_microvolt_per_K": {"best conducting": {"300 K": [716, 518, 323, 150], "600 K": [803, 605, 407, 213], "900 K": [833, 635, 437, 238]}, "second": {"300 K": [686, 488, 292, 110], "600 K": [749, 550, 352, 154], "900 K": [776, 578, 379, 179]}, "third": {"300 K": [649, 451, 254, null], "600 K": [null, null, null, null], "900 K": [null, null, null, null]}}, "conductivity_over_relaxation_time_1e18_per_ohm_m_s": {"300 K": [0.0094, 0.094, 0.93, 8.4], "600 K": [0.0077, 0.077, 0.76, 7.2], "900 K": [0.0066, 0.066, 0.65, 6.3]}, "conductivity_over_relaxation_time_by_axis_1e18_per_ohm_m_s": {"best conducting": {"300 K": [0.02, 0.2, 2.0, 19], "600 K": [0.018, 0.18, 1.8, 18], "900 K": [0.016, 0.16, 1.6, 16]}, "second": {"300 K": [0.0074, 0.074, 0.72, 5.9], "600 K": [0.0047, 0.047, 0.46, 3.9], "900 K": [0.0032, 0.032, 0.32, 2.8]}, "third": {"300 K": [0.00063, 0.0063, 0.06, null], "600 K": [null, null, null, null], "900 K": [null, null, null, null]}}, "fermi_level_below_the_valence_band_top_eV": {"300 K": [-0.15, -0.09, -0.02, 0.06], "600 K": [-0.35, -0.23, -0.11, 0.02], "900 K": [-0.58, -0.4, -0.22, -0.03]}, "conductivity_mass_in_electron_masses": {"300 K": [3.0, 3.0, 3.0, 3.3], "600 K": [3.7, 3.7, 3.7, 3.9], "900 K": [4.3, 4.3, 4.3, 4.5]}, "seebeck_mass_in_electron_masses": {"300 K": [5.2, 5.2, 5.3, 5.5], "600 K": [5.0, 5.0, 5.0, 4.9], "900 K": [4.3, 4.3, 4.3, 4.1]}, "highest_power_factor_over_relaxation_time_1e10_W_per_m_K2_s": {"300 K": 17, "600 K": 29, "900 K": 33}, "doping_at_that_power_factor_per_cm3": {"300 K": 9e+20, "600 K": 1e+21, "900 K": 1e+21}, "seebeck_coefficient_at_that_power_factor_microvolt_per_K": {"300 K": 145, "600 K": 202, "900 K": 229}, "gap_of_these_bands_eV": 5.61}, "structure": {"cell": {"a": 3.36, "b": 5.452, "c": 9.245, "beta": 98.29}, "sites": [["Na", "2a", 0, 0.1647, 0], ["Zn", "2a", 0.4215, 0.3421, 0.3855], ["H", "2a", 0.8173, 0.0871, 0.2593], ["C", "2a", 0.4619, 0.2862, 0.6756], ["O", "2a", 0.3901, 0.4725, 0.5891], ["O", "2a", 0.4553, 0.313, 0.8143], ["O", "2a", 0.5397, 0.0774, 0.6235], ["O", "2a", 0.907, 0.1859, 0.3466]], "relaxed_in": "r²SCAN", "starting_structure": "a calculated one from the Open Quantum Materials Database"}, "ground_state": {"method": "r²SCAN", "program": "dft", "energy_above_hull_meV_per_atom": 0, "magnetic_order": "none"}, "notes_on_the_results": {"notes": ["The bands are r²SCAN's, corrected by a fit to HSE06's own levels at 43 k-points. Near the edges the fit misses a point that is left out of it by about 1 meV, on average.", "The bands have a gap of 5.61 eV, against a gap of 4.26 eV in r²SCAN with spin–orbit coupling.", "Within 0.3 eV of their top, the valence bands have maxima at Γ (one valley) and at the zone-boundary point k = (0, 0, 0.5) (one valley, in one spin–orbit branch, 0.26 eV lower). Here k is in the reciprocal axes of the conventional cell. Valleys with a barrier of under 15 meV between them count as one. Where the coupling parts the spins, a valley that is named for a point may lie beside it. Where two bands cross, the interpolation can make the crossing look like a valley.", "The sums count the calculated bands' states within 1.2 eV of the band edges, with BoltzTraP2's limit on the Fermi function's argument (fd._FD_XMAX) set to 60. For the second set, our script finds the mean squared velocity at each energy in bins of 0.005 meV, on up to eight randomly shifted k-meshes.", "BoltzTraP2 interpolated the bands from 1,629 k-points that symmetry leaves distinct, and misses further points near the edges by about 1 meV. The crystal's lattice planes lie up to 9.1 Å apart, so each k-point near a band edge was put on a line of 16 across the zone, at right angles to those planes. As a check, the sums were repeated with lines of half as many, and with a Fourier series that is smoother from one line to the next, each time with other random shifts. That changes the given tables of Seebeck coefficients and conductivities by 3% or less, with a coefficient's size taken as at least 86 μV/K and at most 500. The values along an axis are null wherever it conducts under 2% as well as the best, since the fit's errors of a few meV can exceed the bands' own dispersion along it.", "The values without an axis are for grains of all orientations side by side. In so low a symmetry the axes are the conductivity's principal ones, which are found anew at each doping and temperature. It can conduct under 5% as well along the third as it does at best, so the coefficient there is of little use.", "The highest power factor is sought among the dopings of 10¹⁷ to 10²¹ per cm³ that give the coefficient the carriers' own sign, and leave the Fermi level within 0.5 eV of the gap. At 600 and 900 K it is still rising at one of those limits."]}, "run_times": {"this_property": ["r²SCAN+SOC single point with band energies, 6 runs (16 atoms, 60 k-points): from 11 s (bands at 12 k-points) to 25 s (bands at 85 k-points) on 16 vCPUs (AMD EPYC), summing to 1.9 min.", "Gaussian-process model of a hybrid's correction to the bands, 3 runs: 2 to 3 s each on 4 vCPUs (AMD EPYC), summing to 7 s.", "HSE06+SOC single point with band energies, 2 runs (16 atoms, 30 k-points, light settings): 1.7 min (bands at 13 k-points) and 2.4 min (bands at 18 k-points) on 16 vCPUs (AMD EPYC).", "r²SCAN+SOC single point with band energies, 10 runs (16 atoms, 60 k-points, bands at 137 k-points): 35 s to 5.8 min each on 16 vCPUs (Intel Xeon), summing to 18 min.", "BoltzTraP2, band interpolation and Boltzmann transport, 3 runs (16 atoms, 16 bands): from 50 s (822 irreducible k-points) to 66 s (1,629 irreducible k-points) on 4 vCPUs (AMD EPYC), summing to 2.9 min.", "BoltzTraP2, band interpolation and search for valleys (16 atoms, 16 bands, 265 irreducible k-points): 4 s on 4 vCPUs (AMD EPYC).", "Together these used 6.6 vCPU-hours."]}}